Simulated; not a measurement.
{"film": "amorphous In–Ga–Zn oxide (In:Ga:Zn = 3:1:2)", "defect": "an added O₂ molecule", "method": "Plane-wave PAW DFT in our DFT code, at the one k-point (¼, ¼, ¼) and at the film's own fixed lattice. r²SCAN found the structures, with the middle of a smooth cutoff at 330 eV in the searches and then at 540 eV. HSE06, DD-PBE0 and HISS are single points at those structures, at 510 eV. DD-PBE0 has 1/ε∞ = 0.26 of exact exchange, by the film's calculated ε∞, and HISS is a double range-separated hybrid. An even number of electrons was relaxed without spin, and then tested for a lower magnetic state in r²SCAN, but not in the hybrids. \"HSE06, relaxed\" is no single point, but has each structure converged again in HSE06. At each charge DFT relaxed starting structures about the site. Where a first round of those gave a form of the wanted sort, with an even number of electrons, a learned potential proposed more. The lowest form of that sort was taken, which needn't be the lowest in the cell. Where hops were searched, it then settled, step by step, into any lower minimum that it reaches with its charge kept, either over less than 0.2 eV or, if that minimum is no hop away, by a way no higher than its lowest hop. The film wasn't annealed about it. The two added O stay bonded: as a molecule at 0, a superoxide at −1 and a peroxide at −2. Unlike other even forms, the molecule was relaxed with spin, as a triplet, and has to keep at least 1.4 of its spin of 2 on its own atoms. Two separate added O may lie lower, and so may the charge −4, as two oxide ions. The first starts lay within about 3.5 Å of the chosen O, and were followed wherever they relaxed to. No dispersion correction was added, which would lower a molecule's energy in the film. Its turning and rattling are treated as harmonic vibrations, which is crude in a wide void. A hop moves the defect by over 1.5 Å, or changes which anions are bonded to each other. It keeps its charge all the way, and in r²SCAN has a barrier back of at least 0.15 eV. Ways on which the charge leaves for a band weren't aimed at, and don't count. A hop may only cross the void that it's in, and leaving that can take several times as much, so the lowest doesn't show how mobile it is. It starts beside its cell's widest void, so the barriers to leaving that are probably higher than those between narrower places. Only the triplet's moves to other voids were aimed at, and at most sites only to those in which the molecule has at least 1.6 of its spin. That shuts out narrow voids, and any where it shares its spin with the film's O. A way counts if it keeps 1.4 at every minimum, though it may have less at a saddle. Splitting, or bonding to the film's O as a singlet, may be easier. A hop's barrier is r²SCAN's highest saddle over the start, with no zero-point energy or correction for images. Where it has several, those within 0.1 eV of that one were tested too, and some lower ones, as where its prefactor is large. Its rate adds the waiting time over any of them that lengthens the wait by a quarter or more in some method. An untested one may still be the slowest. A rate is along that one way, and counts no time in any minimum but the start. A hop's end may fall further. A single hop may be undone, so these aren't the activation energies of diffusion. Rates are from harmonic transition-state theory with quantum modes and no thermal expansion, times Skodje and Truhlar's tunnelling factor for a parabolic barrier. A prefactor is one saddle's rate divided by exp(−barrier/kT), so it includes the zero-point energy, which the barrier leaves out. Every method's rate has r²SCAN's prefactor, in which any other mode within 15 cm⁻¹ of zero counts as 15. A hop is a site's lowest of its sort in r²SCAN, even where the defect would sooner ionise. A site has no value where none of that sort was converged, and may have none where its search suggests a lower one, so those that have one needn't be typical. Nor has it one in a method in which the hop is shallow, with a filled level at its start or a counted saddle over the conduction edge or within 0.3 eV of it. Of a site's hops that end with the same sort of bonds among anions, only the lowest counts, and none does where a lower way was left unjoined. Two sites that lead to one form and hop count once. Each quantity is over the sites that have it in all the methods shown, if there are at least four, and a method that lacks over a fifth of its sites isn't shown. Any groups are by the metals about the defect's anion at the start.", "film's_making": "The film is modelled by 7 cubic, periodic and stoichiometric cells of 168 atoms, with no surface and no hydrogen of their own. A learned potential cooled each from a melt, at 10 K/ps from 1,900 to 700 K, at no pressure. 1 more of this film's cells was dropped for beginning to crystallise. r²SCAN relaxed the cells to zero pressure, though a cube keeps a shear stress of about 1 GPa, and aged them: it put a vacancy (neutral, and +2) or a proton at each O, or a hydride beside each metal atom, relaxed, undid that and relaxed again, and kept any form that was over 0.04 eV lower with no O–O or metal–metal bond. A wider search can still find lower ones. A sputtered or ALD film isn't made so, and its structure may differ.", "known_errors": {"hops": "At 14 sites of seven such defects in two compositions, r²SCAN's search was repeated with about twice the starts and paths. Two, of F and Cl in an O's place, found lower starts and hadn't ended. Of the others' 14 lowest barriers, eight stayed within 0.05 eV, and six fell, by 3 to 23%, so a lower hop is often missed. Converged again in cells four times as large, in r²SCAN at the lower cutoff, 13 barriers moved by 0.06 eV (root mean square; 4% of their mean), and one of them by about 20%. Another, which moves 26 atoms, didn't converge there. At the same structures, 94 r²SCAN barriers, none of them O₂'s, differed in VASP by 0.05 eV (root mean square; 4% of their mean), and the oxide ion's by 9%. Against the RPA at the same structures, 131 barriers of F, Cl, N₂ and the oxide ion differed by 8% in r²SCAN, 4% in HSE06, 5% in DD-PBE0 and 14% in HISS (root mean squares, over their mean of 1.3 eV). These defects' prefactors weren't tested, and nor was the harmonic approximation."}, "lab_check": {"hops": "We know of no measured barrier or rate that is surely this defect's, so these values are unchecked."}, "density_g/cm³": 6.19, "sites": "7 in 7 cells, each an O that was chosen beside its cell's widest void", "of_which_are_in_a_lower_form_of_their_cell,_to_which_the_defect_led,_and_needn't_be_typical": 1, "sites_at_which_a_hop_was_found,_by_charge": {"0": 4}, "the barrier of the lowest hop found at charge 0 (O₂ moves to another place), in eV": {"sites": 4, "mean": {"r²SCAN": 1.47, "HSE06": 1.5, "DD-PBE0": 1.5, "HISS": 1.56}, "standard_deviation": {"r²SCAN": 1.03, "HSE06": 1.1, "DD-PBE0": 1.1, "HISS": 1.11}, "least": {"r²SCAN": 0.57, "HSE06": 0.56, "DD-PBE0": 0.56, "HISS": 0.62}, "most": {"r²SCAN": 2.76, "HSE06": 2.9, "DD-PBE0": 2.89, "HISS": 2.88}, "note": "Those that have it needn't be typical. At 4 of them, in some method and with electrons at the conduction edge, the defect may sooner change its charge."}}